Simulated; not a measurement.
{"formula": "Zr2Si2SeS", "space_group": "P4mm", "property": "Bader charges", "method": {"name": "r²SCAN, with Bader's analysis of the density", "program": "our DFT code", "known_error": "In our tests on over 100 crystals, our DFT code's and VASP's mean charges of an element differed by 0.01 e in the median, and by about 0.3 e at most, in perchlorates, where our DFT code's match a calculation with all the electrons."}, "notes": ["Sites are numbered by element in the order of the structure's list, and are given only where an element's atoms differ by 0.05 e or more.", "A Bader charge is not an oxidation state: in a salt it's usually smaller, and in an alloy it also counts how the atoms share the space.", "Our own script averages the atoms' charges, and gives any maximum of the density on a bond between two like atoms of a non-metal or metalloid to those atoms.", "Electrons between the atoms, as in an electride, count as an atom's unless the density has a maximum there."], "values": {"mean_charges_e": {"Zr": 1.76, "Si": -0.61, "Se": -1.08, "S": -1.2}, "charges_of_unlike_sites_e": {"Zr1": 1.8, "Zr2": 1.71}, "mean_basin_volumes_Å3": {"Zr": 13.2, "Si": 17.8, "Se": 23.7, "S": 21.9}}, "structure": {"cell": {"a": 3.578, "c": 8.404}, "sites": [["Zr", "1a", 0, 0, 0], ["Zr", "1b", 0.5, 0.5, 0.4836], ["Si", "2c", 0.5, 0, 0.7408], ["Se", "1a", 0, 0, 0.3591], ["S", "1b", 0.5, 0.5, 0.106]], "relaxed_in": "r²SCAN", "starting_structure": "a calculated one from the Open Quantum Materials Database"}, "ground_state": {"method": "r²SCAN", "program": "our DFT code", "energy_above_hull_meV_per_atom": 10, "magnetic_order": "none"}, "run_times": {"this_property": ["Our DFT code, r²SCAN single point with Bader charges (6 atoms, 784 k-points): 16 s on 4 vCPUs (AMD EPYC)."]}}